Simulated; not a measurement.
{"formula": "YZnAl2", "space_group": "Cmcm", "property": "relaxed structure and formation energy", "method": {"name": "r²SCAN", "program": "dft", "known_error": "On alloys and other crystals with few anions or none in our tests, it missed measured formation enthalpies by 0.05 eV per atom and volumes by 1.5% on average. Its competing phases and elements may have used any of our builds. Put on one zero, their energies agreed within 0.13 meV per atom in nine of ten, but about one magnetic run in fifty ended in another state."}, "notes": ["A learned potential took the relaxation's first steps, and DFT finished it. No distortion of lower symmetry was looked for, except any that an order of spins or orbitals brings, so the crystal may be unstable against one.", "The hull is built from a list of measured and predicted phases of these elements, in the same method. Most of those were relaxed by a learned potential and then loosely by DFT, which in a few left the potential's cell as it was.", "In our tests the cohesive energies of 22 transition metals missed by 0.4 eV per atom on average, and a compound carries its elements' errors in proportion.", "The states at the Fermi level are averaged over about 0.1 eV.", "The formation energy is relative to hcp Y (ferromagnetic in r²SCAN, unlike the real metal; the moments lower that metal by about 40 meV per Y atom), hcp Zn and fcc Al.", "Our list of phases has no other structure of this formula, so none was compared."], "structure": {"cell": {"a": 4.296, "b": 10.433, "c": 6.828}, "sites": [["Y", "4c", 0, 0.0815, 0.25], ["Zn", "4c", 0, 0.7921, 0.25], ["Al", "8f", 0, 0.3771, 0.0581]], "relaxed_in": "r²SCAN", "before_relaxation": {"source": "a calculated one from the Alexandria database", "space_group": "Cmcm", "cell": {"a": 4.33, "b": 10.507, "c": 6.846}, "sites": [["Y", "4c", 0, 0.0823, 0.25], ["Zn", "4c", 0, 0.7933, 0.25], ["Al", "8f", 0, 0.3777, 0.0572]]}}, "values": {"formation_energy_eV_per_atom": -0.399, "energy_above_hull_meV_per_atom": 111, "cohesive_energy_eV_per_atom": 3.59, "band_gap_eV": 0.0, "states_at_fermi_level_per_eV_per_atom": 0.6, "unenhanced_sommerfeld_coefficient_mJ_per_K2_per_mol_of_atoms": 1.41, "density_g_per_cm3": 4.52, "volume_Å3_per_atom": 19.13, "magnetic_order": "none", "dimensions_of_bonding": 3, "is_polar": false, "nearest_neighbours_Å": {"Al–Al": 2.62, "Zn–Al": 2.67, "Y–Zn": 3.02}, "neighbours": {"Y": "3 Zn (1 at 3.02 and 2 at 3.07 Å) and 10 Al (4 at 3.04, 4 at 3.30 and 2 at 3.35 Å)", "Zn": "6 Al (4 at 2.67 and 2 at 2.75 Å) and 3 Y (1 at 3.02 and 2 at 3.07 Å)", "Al": "2 Al at 2.62 and 2.68 Å, 3 Zn (2 at 2.67 and 1 at 2.75 Å) and 5 Y (2 at 3.04, 2 at 3.30 and 1 at 3.35 Å)"}, "shortest_distances_of_other_pairs_Å": {"Y–Y": 3.81}, "lowest_mixture_of_other_formulas": [{"formula": "YZn2Al2", "space_group": "I4/mmm", "share_of_atoms": 0.625, "formation_energy_eV_per_atom": -0.467, "structure_is_by_analogy": true}, {"formula": "YAl2", "space_group": "Fd-3m", "share_of_atoms": 0.375, "formation_energy_eV_per_atom": -0.581, "structure_is_from": "the Materials Project"}], "energy_above_that_mixture_meV_per_atom": 111}, "notes_on_the_results": {"notes": ["No lower state came from starting with parallel or opposed spins. The first, coarse run had moments, which died in the relaxation."]}, "run_times": {"relaxation_and_ground_state": ["The learned potential PET-MAD, first guess at the structure, which DFT may not use (8 atoms): 13 s on 4 vCPUs (Intel Xeon).", "r²SCAN single point, 8 runs (8 atoms): from 7 s (300 k-points, light settings) to 25 s (240 k-points, spin-polarised, light settings) on 4 vCPUs (Intel Xeon), summing to 2.1 min.", "r²SCAN single point, 4 runs (16 atoms, spin-polarised, light settings): from 3 s (120 k-points) to 20 s (150 k-points) on 16 vCPUs, summing to 46 s.", "r²SCAN relaxation, 3 runs (8 atoms): from 7 s to 18 s (both of those: 240 k-points, spin-polarised, 6 steps) on 16 vCPUs, summing to 33 s.", "r²SCAN single point with band energies (8 atoms, 288 k-points, bands at 262 k-points): 10 s on 16 vCPUs (Intel Xeon).", "Together these used 33 vCPU-minutes."]}}